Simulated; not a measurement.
{"formula": "CePdTl", "space_group": "P-62m", "property": "orbital make-up of the electronic states", "method": {"name": "r²SCAN, with Löwdin's projections of the states", "program": "our DFT code", "known_error": "In our tests on 61 crystals, our DFT code and VASP agreed within 0.05 eV on a centre and 1 point on a share nine times in ten, but another choice of orbitals often changes a share by 10 to 60% of itself, and typically moves a centre by 0.1 eV, or by 0.3 for an early metal's d and 0.7 for a metal's p."}, "notes": ["Our DFT code projects the states on free atoms' orbitals, made orthogonal by Löwdin's method, and our own script averages over energy, so counts and shares are approximate.", "A shell's centre is the mean energy of the middle 80% of its filled states, over all its element's atoms, and its marks are the means around their 10% and 90% points. Its count includes its share of the bonds, so a formally empty shell has one too.", "Energies are from the Fermi level, and states are counted down to −12 eV, or −17 for Ce 5d, Tl 6s and Tl 6p. A shell may have gaps between its marks, so its centre is a mean and needn't be a level. Weight in a distant band can pull a mark far out, and the centre too.", "Densities of states are of both spins, and are converged to about 5%, except beside narrow peaks and in dips. Those at the Fermi level are averaged over about 0.1 eV, so beside a steep edge they take in its tail.", "The rest of the states lies in shells that aren't named, such as most elements' outer s, or in no orbital, as between the atoms. Most metals' empty p shells aren't projected on, so their neighbours' counts and shares take in part of that weight.", "The d shell of Ce is wide enough to take in part of the neighbours' states, so its weight in the filled states and at the Fermi level can be too high.", "These states are calculated without spin–orbit coupling, which would split Ce 4f and Tl 6p.", "The remaining notes are on the crystal's structure and ground state.", "r²SCAN leaves the 4f electron of trivalent Ce at the Fermi level, which can make an insulator a metal. A partly filled 4f shell has several states in r²SCAN, and a calculation can end in one that is up to 0.1 eV per atom above the lowest.", "r²SCAN can give a metal moments that are too large, or that the real one lacks, and can choose the wrong order."], "caution": "The crystal's structure or ground state is in some doubt; see the notes after the results.", "structure": {"cell": {"a": 7.914, "c": 3.966}, "sites": [["Ce", "3f", 0.4079, 0, 0], ["Pd", "1a", 0, 0, 0], ["Pd", "2d", "1/3", "2/3", 0.5], ["Tl", "3g", 0.7401, 0, 0.5]], "relaxed_in": "r²SCAN", "starting_structure": "a measured one from the Crystallography Open Database"}, "values": {"filled_shells": {"Ce 5d": {"electrons_per_atom": 2.1, "centre_eV": -2.23, "lower_mark_eV": -6.1, "upper_mark_eV": -0.2}, "Ce 4f": {"electrons_per_atom": 1.2, "centre_eV": -0.27, "lower_mark_eV": -1.5, "upper_mark_eV": -0.1}, "Pd 4d": {"electrons_per_atom": 9.2, "centre_eV": -3.18, "lower_mark_eV": -3.7, "upper_mark_eV": -2.4}, "Tl 6s": {"electrons_per_atom": 1.3, "centre_eV": -6.77, "lower_mark_eV": -8.1, "upper_mark_eV": -2.8}, "Tl 6p": {"electrons_per_atom": 2.0, "centre_eV": -1.98, "lower_mark_eV": -4.7, "upper_mark_eV": -0.3}}, "states_at_the_fermi_level_per_eV_per_atom": 0.86, "mean_states_per_eV_per_atom_in_ranges_from_the_fermi_level": {"−1.5 to 0 eV": 0.75, "−0.3 to 0 eV": 1.65, "0 to 0.3 eV": 0.57, "0 to 1.5 eV": 1.63}, "shares_at_the_fermi_level_percent": {"Ce 4f": 33, "Ce 5d": 29, "Tl 6p": 25, "Pd 4d": 5, "Tl 6s": 1, "the rest": 6}, "states_at_the_fermi_level_per_eV_per_atom_of_its_element": {"Ce 5d": 0.74, "Ce 4f": 0.84, "Pd 4d": 0.14, "Tl 6s": 0.034, "Tl 6p": 0.65}}, "ground_state": {"method": "r²SCAN", "program": "our DFT code", "energy_above_hull_meV_per_atom": 0, "magnetic_order": "antiferromagnetic", "kind_of_order_is_decided_in_this_method": false}, "notes_on_the_results": {"notes": ["Within 1.5 eV of the Fermi level the density of states, per eV and atom and averaged over about 0.1 eV, is highest (6.00) at the upper end of that range. Within 1.5 eV of the Fermi level it is lowest (0.27) at −1.40 eV.", "The remaining notes are on the crystal's structure and ground state.", "Learned potentials relaxed some other structures of this formula and put them higher, and DFT didn't calculate them, so one may still be lower.", "The magnetic order is undecided, since the lowest states are too close to rank with confidence.", "Spin–orbit coupling takes the ground state's density of states at the Fermi level from 0.86 to 1.25 per eV per atom. So large a change may come from a sharp peak, and is then unreliable."]}, "run_times": {"this_property": ["Our DFT code, r²SCAN single point with density of states, 2 runs (18 atoms, 900-point k-mesh for the density of states, spin-polarised): 2.2 min (5×5×5 k-mesh) and 5.2 min (448 k-points) on 16 vCPUs (AMD EPYC)."]}}